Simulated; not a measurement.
{"what": "the P 2p, Si 2p and O 1s XPS lines at a defect", "defect": "a dangling bond on Si, backed by three Si (a model of the Pb1 centre)", "passivant": "P in place of the Si", "place": "0.7 Å into the Si from interface 2, Si(001) under SiO₂", "stack": "SiO₂ on Si(001)", "series": ["XPS lines: one dangling bond's passivants (at H136, a dangling bond on Si, backed by three Si (a model of the Pb1 centre)) in a stack of SiO₂ on Si(001), by the passivant", "XPS lines: P in place of the Si on the dangling bonds in a stack of SiO₂ on Si(001)"], "model": "The clean cell has 258 atoms and is 12.2 × 12.2 Å in the plane. It repeats 18 Å of Si and 12 Å of amorphous SiO₂, with no vacuum. In the plane the Si has r²SCAN's lattice constant (a = 5.444 Å). The film is one small, fully bonded network of about 2.3 g/cm³, which stands in for the glass. The channel's atoms with one, two and three bonds to O number 2, 6 and 2 at interface 1, and 4, 5 and 2 at interface 2. The cell is one of 48 networks that were annealed by switching bonds under a model of springs, with six H atoms on chosen sorts of site. The learned potential PET-MAD relaxed the lowest, and r²SCAN chose among eight for a low energy, a clean gap, a small field in the channel and a usual density. The cell was aged until 47 anneals and pushes with PET-MAD proposed nothing that r²SCAN put 0.01 eV lower. r²SCAN then relaxed its atoms and its period. A real interface has many local structures, and this is only one.", "method": "XPS binding energies by ΔSCF in VASP 6.6.1, with plane waves to 420 eV and PAW potentials, in the screened hybrid HSE06, the meta-GGA r²SCAN and the GGA PBEsol, each self-consistent. A binding energy is the total energy with one core electron taken from one atom, less the ground state's, with the atoms held. The valence electrons relax about the hole. The hole is spherical and has no spin, and the other core electrons are frozen, so there are no multiplets, spin–orbit splittings, satellites or widths. The structures were relaxed beforehand in our DFT code's HSE06. The runs have the one k-point (¼, ¼, ¼). The electron leaves the cell, and the hole's periodic images are removed by this study's own solution of Komsa and Pasquarello's model, with the layers' calculated optical permittivities. That leaves a lone hole at its nearest interface, with the thick layer on each side going on for ever, and with any layer of under 8.5 Å between them as it is. No layer has free carriers. The defect has the lowest form that a search found near its site, from starts that were built by rule or proposed by learned potentials. It's named as it was built, and its bonds show what it became. Only a few of the added and near atoms have a hole. Most near ones were picked for a bond to an added atom or for the largest change of their potential in our DFT code, so they aren't typical. Each charge has the spin that a search for lower electronic states found in our DFT code, and keeps it with the hole. Of the charges that stayed at the defect, those given are up to three that HSE06 has lowest as the Fermi level crosses the gap of Si, with the one at its top, and the neutral one of a bare O vacancy. None under −4 was tried, and those over +4 only for some impurities and added protons. The defect's own images are removed by that model too, with static permittivities, and its cell is lined up with the clean stack at the far atoms. The PAW files are H, O, P_GW and Si_GW. VASP's warning from BRMIX comes once, as a charged cell's run starts from neutral atoms' densities, and is harmless there. Where mixing didn't settle, a run went on by direct minimisation, and any error from FEXCP is that first try's.", "known_errors": "Against measurements, this study's HSE06 values (r²SCAN's at metals) were off on average by 0.32 eV (28.4%) in 55 shifts of atoms at interfaces or defects (with the right sign in 50 of the 51 of 0.3 eV or more), 0.33 eV (12.1%) in 16 shifts between layers (with the right sign in 16 of the 16 of 0.3 eV or more) and 0.42 eV (42% of a typical shift of 1 eV) in 38 lines counted from another element's or from a metal's Fermi level. Our marks are 25% with nine right signs in ten for each of the first two groups, and 0.5 eV for the third. By those, the first misses. Without GeO₂'s values, whose miss led us to change Ge's PAW file, the first group was 0.29 eV (26.6%) off, and the first misses. 49 more measured values have no calculated one. A measured peak's assignment to a bonding is itself often inferred, and some were measured on another shell, as Ga's and Ge's 3d. Of the shifts in the first two groups, Si's 36 were 0.20 eV (10.8%) off; O's 12 were 0.50 eV (32.1%) off. As a test of the frozen core, HSE06's shifts between gas molecules were set against all-electron ΔSCF in PySCF: P 2p was, on average over 2 shifts, 0.44 eV (8%) too large; Si 2p was, on average over 5 shifts, 0.26 eV (12%) too large; O 1s was, on average over 15 shifts, 0.02 eV (1%) off. In r²SCAN, a cell of twice the area moved six shifts in three clean stacks by up to 0.04 eV (4% of a shift of 1 eV), and a 4 × 4 mesh of k-points by up to 0.01. A shift between two layers includes this model's interface dipole. Its error can only be judged from the band offsets, which have the functional's own error too. In our DFT code's HSE06 its barrier for holes from Si into amorphous SiO₂, as a mean over its interfaces, is 0.74 eV (17%) under the median of 4 laboratories' measurements. Over this study's defects the size checks average 0.02, 0.03 and 0.07 eV at charges 0, ±1 and ±2 (about 9, 3 and 6% of the initial-state changes), though far-reaching forms have none. At ±3 and ±4, where few have one, the correction for the defect's images averages 0.4 eV (25%). No higher charge has one, so those are the least sure. ", "conventions": "A shift is positive where the binding energy is higher, and counts from a layer's mean line in the clean stack: Si 2p from that of the Si and O 1s from that of the amorphous SiO₂. A mean line is that of the layer's regular inner atoms, with their mean initial state and the mean screening of up to three of them. A shift's initial-state part is that of the core's Kohn–Sham level in the ground state, and its final-state part is the rest, which comes from how the hole is screened. Each binding energy is calculated as a difference from the same line in a gas, and put on an absolute scale by the measured P 2p₃/₂ at 136.87 eV in PH₃ (as given in Perry, J. Am. Chem. Soc., 97, 4899, 1975, on an old scale that is probably about 0.2 eV low), Si 2p at 107.3 eV in SiH₄ (as given in Ozaki, arXiv:1607.05544, 2016) and O 1s at 539.9 eV in H₂O (as given in Huang, J. Chem. Theory Comput., 20, 7990, 2024). A shift uses no measured value. The valence edge of Si is its bulk's, at the layer's middle in the clean stack, in each functional's own bands, and a crystal's includes spin–orbit coupling. Its distance from this cell's last filled level is our DFT code's, with r²SCAN's for PBEsol. A measurement from the Fermi level is higher by that level's height over the edge. An IAO charge is an atom's charge in our DFT code's intrinsic atomic orbitals, in HSE06, without the hole. Atoms keep their numbers in the clean stack. A depth counts from the plane that divides two layers, which an interface's own atoms can lie on either side of. Both interfaces are Si(001) under SiO₂. Added atoms follow the last. A change is an atom's binding energy with the defect, less its own in the clean stack. Places in Å count from the defect's centre, with z across the layers.", "mean_lines_of_the_clean_stack": [{"line": "Si 2p", "layer": "Si", "inner_atoms": 90, "of_which_a_hole_counts_in_the_mean": 1, "shift_eV": "the zero", "Si 2p binding energy from the valence edge of Si, eV": {"HSE06": 99.15, "r²SCAN": 99.29, "PBEsol": 99.62}, "standard_deviation_of_their_initial_state_shifts_in_PBEsol_eV": 0.07, "slope_of_the_layer's_initial_state_shifts_along_z_in_PBEsol_eV_per_nm": 0.03, "part of the line that is screening by the other layers, in the continuum model, eV": 0.02}, {"line": "Si 2p", "layer": "amorphous SiO₂", "inner_atoms": 23, "of_which_a_hole_counts_in_the_mean": 3, "shift_eV": {"HSE06": 4.09, "r²SCAN": 4.21, "PBEsol": 3.82}, "Si 2p binding energy from the valence edge of Si, eV": {"HSE06": 103.24, "r²SCAN": 103.5, "PBEsol": 103.43}, "standard_deviation_of_their_initial_state_shifts_in_PBEsol_eV": 0.13, "slope_of_the_layer's_initial_state_shifts_along_z_in_PBEsol_eV_per_nm": 0.11, "part of the line that is screening by the other layers, in the continuum model, eV": -0.22}, {"line": "O 1s", "layer": "amorphous SiO₂", "inner_atoms": 42, "of_which_a_hole_counts_in_the_mean": 3, "shift_eV": "the zero", "O 1s binding energy from the valence edge of Si, eV": {"HSE06": 532.3, "r²SCAN": 532.63, "PBEsol": 532.79}, "standard_deviation_of_their_initial_state_shifts_in_PBEsol_eV": 0.1, "slope_of_the_layer's_initial_state_shifts_along_z_in_PBEsol_eV_per_nm": 0.11, "part of the line that is screening by the other layers, in the continuum model, eV": -0.22}], "the_same_atoms_in_the_clean_stack": [{"atom": "Si17", "place": "2.0 Å into the Si from interface 2", "bonds_angstrom": {"Si28": 2.343, "Si7": 2.349, "Si4": 2.359, "Si23": 2.392}, "iao_charge": -0.1, "Si 2p shift, eV": {"HSE06": -0.06, "r²SCAN": -0.07, "PBEsol": -0.07}, "parts_of_PBEsol's_shift_eV": {"initial_state": -0.18, "final_state": 0.11}}, {"atom": "O135", "place": "0.5 Å into the Si from interface 2", "bonds_angstrom": {"Si8": 1.61, "Si20": 1.656}, "bond_angles_degrees": [133], "iao_charge": -0.9, "O 1s shift, eV": {"HSE06": -1.54, "r²SCAN": -1.53, "PBEsol": -1.49}, "parts_of_PBEsol's_shift_eV": {"initial_state": -0.16, "final_state": -1.33}}], "with_the_defect": [{"charge": "0", "net_spin_moment_mu_B": 0, "Fermi levels at which our DFT code's HSE06 has it lowest of the charges that stayed at the defect, in eV over the valence edge of Si where that layer comes nearest, in a gap of 1.13 eV": [0.0, 1.13], "place": "0.6 Å into the Si from interface 2", "new_bonds_angstrom": {"Si8–P259": 2.31, "Si16–P259": 2.31, "Si17–P259": 2.29}, "atoms_with_a_hole": [{"atom": "P259", "which": "added", "place": "0.6 Å into the Si from interface 2", "bonds_angstrom": {"Si17": 2.288, "Si8": 2.311, "Si16": 2.312}, "bond_angles_degrees": [104, 105, 106], "iao_charge": -0.34, "P 2p₃/₂ binding energy from the valence edge of Si, eV": {"HSE06": 128.45, "r²SCAN": 128.65, "PBEsol": 128.89}}, {"atom": "Si17", "which": "bonded to the added P", "place": "1.9 Å into the Si from interface 2", "bonds_angstrom": {"P259": 2.288, "Si28": 2.342, "Si4": 2.381, "Si23": 2.408}, "iao_charge": 0.02, "Si 2p shift, eV": {"HSE06": 0.32, "r²SCAN": 0.31, "PBEsol": 0.26}, "parts_of_PBEsol's_shift_eV": {"initial_state": 0.17, "final_state": 0.09}, "change_eV": {"HSE06": 0.38, "r²SCAN": 0.37, "PBEsol": 0.33}, "parts_of_PBEsol's_change_eV": {"initial_state": 0.35, "final_state": -0.02}}, {"atom": "O135", "which": "3.3 Å from the defect's centre", "place": "0.6 Å into the Si from interface 2", "bonds_angstrom": {"Si8": 1.603, "Si20": 1.655}, "bond_angles_degrees": [136], "iao_charge": -0.9, "O 1s shift, eV": {"HSE06": -1.47, "r²SCAN": -1.47, "PBEsol": -1.44}, "parts_of_PBEsol's_shift_eV": {"initial_state": -0.12, "final_state": -1.32}, "change_eV": {"HSE06": 0.06, "r²SCAN": 0.07, "PBEsol": 0.06}, "parts_of_PBEsol's_change_eV": {"initial_state": 0.04, "final_state": 0.02}}], "near_atoms_angstrom": {"P259": [0.0, 0.0, 0.0], "Si17": [-0.85, 1.65, 1.34], "Si8": [2.18, 0.67, -0.39], "Si16": [0.2, -1.86, 1.35], "O135": [3.23, -0.47, -0.01], "O235": [2.44, 0.98, -1.95], "O134": [2.69, 1.94, 0.44], "O209": [1.42, -2.18, -2.38], "O191": [0.7, 0.08, -3.64], "Si27": [2.01, -1.45, 2.8], "O205": [0.53, 2.56, -2.68], "Si28": [0.77, 2.32, 2.89], "Si160": [1.51, 1.41, -3.2], "Si6": [0.43, -3.87, 0.1], "Si4": [-1.71, 3.5, 0.13], "Si23": [-2.83, 1.0, 2.55], "Si25": [-1.7, -2.5, 2.64]}, "PBEsol's initial-state changes of the near atoms' lines, with no hole, eV": {"Si17 2p": 0.35, "Si8 2p": 0.22, "Si16 2p": 0.34, "O135 1s": 0.04, "O235 1s": -0.03, "O134 1s": 0.03, "O209 1s": -0.05, "O191 1s": -0.04, "Si27 2p": -0.06, "O205 1s": -0.04, "Si28 2p": -0.05, "Si160 2p": -0.01, "Si6 2p": 0.04, "Si4 2p": 0.04, "Si23 2p": 0.04, "Si25 2p": 0.05}}], "agreement_of_the_functionals_on_the_changes": {"margin": 0.1, "all methods": {"on_each_atom's_sign": {"agree": 1, "disagree": 0, "too_close_to_tell": 1}, "on_each_pair's_order": {"agree": 1, "disagree": 0}}, "r²SCAN against HSE06": {"on_each_atom's_sign": {"agree": 1, "disagree": 0, "too_close_to_tell": 1}, "on_each_pair's_order": {"agree": 1, "disagree": 0}, "mean_difference": 0.0, "mean_absolute_difference_as_percent_of_the_mean_size": 4.5, "mean_absolute_difference_in_changes_between_atoms_as_percent_of_their_mean_size": 6.3}, "PBEsol against HSE06": {"on_each_atom's_sign": {"agree": 1, "disagree": 0, "too_close_to_tell": 1}, "on_each_pair's_order": {"agree": 1, "disagree": 0}, "mean_difference": -0.025, "mean_absolute_difference_as_percent_of_the_mean_size": 11.4, "mean_absolute_difference_in_changes_between_atoms_as_percent_of_their_mean_size": 15.6}}, "median minutes for one hole on 32 CPUs, with each functional starting from the last one's orbitals": {"PBEsol": 4.5, "r²SCAN": 5.3, "HSE06": 20.6}, "run_times": ["single points of the ground state in VASP, in PBEsol, then r²SCAN, then HSE06, 2 runs (257 to 258 atoms): 2,171 to 2,867 s each on 32 vCPUs (AMD EPYC, Intel Xeon).", "single points with a core hole in VASP, in PBEsol, then r²SCAN, then HSE06, 12 runs (257 to 258 atoms): 1,545 to 2,900 s each on 32 vCPUs (AMD EPYC, Intel Xeon)."]}